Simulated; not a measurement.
{"formula": "Hf2RuPdBi2", "space_group": "I-42d", "property": "point defect", "of": {"defect": "Sn on Bi's site"}, "method": {"name": "r²SCAN supercell at one k-point, searched from several starting structures in PBEsol, corrected for its size, and set against HSE06's band edges", "program": "VASP 6.6.1, with our DFT code for the band edges and the permittivity, and pydefect 0.10.1 for the correction", "known_error": "Twenty-four acceptors' levels were 0.26 eV from measured ones on average, and mostly too deep; formation energies were 0.5 eV off for Schottky and Frenkel pairs, nearly all in halides, and a like calculation of neutral oxygen vacancies was 0.8 eV off."}, "notes": ["Charges from +1 to −1 were calculated, in a supercell of 60 atoms whose images lie 12.0 Å apart. There, at one mean-value k-point, away from Γ, VASP relaxed nine defect structures with PBEsol, and then, with r²SCAN, the best at each charge that the defect held. A relaxation stops, often at its first step in the second functional, once it is predicted to gain under 4 meV more in the first or 8 meV in the second, and that gain is counted. One that runs out of steps may have up to 50 meV left. The size correction (after Kumagai and Oba) uses a static permittivity of 25 to 26 by axis, from our DFT code's perturbation theory with r²SCAN. That functional gives this crystal a direct gap of only 0.34 eV, so the permittivity is a rough one, from a coarse k-mesh that avoids the points of high symmetry.", "This method can miss carriers that trap themselves on low-spin Co in its oxides, so it may miss one on Pd and Ru here, and a shallow level may in truth be deep.", "Only the nearest neighbours are listed, so longer bonds may be left out.", "The remaining notes are on the crystal's structure and ground state.", "Without spin–orbit coupling, the gap in r²SCAN of a compound of Pb, Bi or Po can be far wider than the real one, as it is in PbTe and Bi₂Te₃."], "caution": "Some of these results are doubtful; see the notes after them.", "structure": {"cell": {"a": 6.424, "c": 12.797}, "sites": [["Hf", "8d", 0.2403, 0.25, 0.125], ["Ru", "4a", 0, 0, 0], ["Pd", "4b", 0, 0, 0.5], ["Bi", "8d", 0.7517, 0.25, 0.125]], "relaxed_in": "r²SCAN", "starting_structure": "a calculated one from the Open Quantum Materials Database"}, "values": {"host_band_gap_eV": 0.55, "stable_charges": [0, -1], "transition_levels": [{"charges": "0/-1", "above_valence_band_eV": 0.01, "below_conduction_band_eV": 0.54, "kind": "shallow acceptor"}], "formation_energy_with_fermi_level_at_valence_band_top_eV": {"0": 0.64, "-1": 0.65}, "formation_energy_with_fermi_level_in_mid_gap_eV": 0.37, "growth_for_these_energies": {"favours_the_defect": "most", "chemical_potentials_from_elements_at_0_K_eV": {"Sn": -0.79, "Bi": 0.0}, "in_equilibrium_with": ["the phases into which the crystal would decompose, in its place", "elemental Bi", "solid Hf₈Bi₉ (structure by analogy)", "solid Hf₃Pd₄Bi₄ from our own calculations", "solid HfPdSn from the Materials Project"]}}, "ground_state": {"method": "r²SCAN", "program": "our DFT code", "energy_above_hull_meV_per_atom": 31, "magnetic_order": "none"}, "notes_on_the_results": {"notes": ["Aligned by the mean electrostatic potential, HSE06's valence-band top lies 0.13 eV below r²SCAN's, and its conduction-band bottom 0.09 eV above r²SCAN's, whose gap is 0.33 eV with the supercell's settings. These values leave out spin–orbit coupling, which widens the ground state's gap by 0.03 eV. Unless it is said below, a deep level stays put while those edges move, so its depth changes by that edge's shift.", "The level (0/−1) is shallow: no deeper state of its hole was found by a search that began in PBEsol, and a hydrogen-like model with a calculated band mass of 0.45 free-electron masses binds it by under 0.01 eV.", "At a charge of −1, it has 2 Ru at 2.75 Å, 2 Pd at 2.75 Å and 6 Hf at 3.08 to 3.24 Å, where Bi had 2 Ru at 2.77 Å, 2 Pd at 2.78 Å and 6 Hf at 3.14 to 3.29 Å.", "These energies put the crystal 31 meV per atom above its competing phases of other formulas, so it is taken as level with them, which narrows the chemical potentials' range or fixes them.", "With the Fermi level at the valence-band top, the formation energy is 1.33 eV at a charge of +1. By these runs that charge is never stable, and in a larger cell the defect may not keep it."]}, "run_times": {"this_property": ["Our DFT code, r²SCAN single point (12 atoms, 32 k-points): 10 s on 4 vCPUs (AMD EPYC).", "Our DFT code, HSE06 single point with band energies (12 atoms, 75 k-points, bands at 2 k-points): 2.3 min on 16 vCPUs (AMD EPYC).", "Our DFT code, r²SCAN single point with band energies (12 atoms, 75 k-points, bands at 4 k-points): 17 s on 4 vCPUs (AMD EPYC).", "Our DFT code, r²SCAN DFPT permittivity and Born charges with their ground state (12 atoms, 32 k-points): 19 min on 4 vCPUs (AMD EPYC).", "Our DFT code, r²SCAN DFPT Γ-point phonons with their ground state (12 atoms, 32 k-points): 15 min on 16 vCPUs (AMD EPYC).", "pydefect, finite-size charge corrections, 9 runs: 2 s each on 4 vCPUs, summing to 18 s.", "Its runs, timed or not, include those on the perfect crystal, and any on an element, but not those behind its hull of competing phases."]}}